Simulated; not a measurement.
{"material": "amorphous TiO₂ on monolayer MoSe₂", "family": "amorphous insulators on monolayer channels", "design": {"channel": "MoSe2", "host": "Ti", "guest": null, "share": 0.5, "nitrogen": 0}, "what": "one periodic stack of amorphous TiO₂ and monolayer MoSe₂, with two interfaces", "formula": "Mo12Ti41H8O86Se24", "method": "A stack is periodic, with one perfect trigonal prismatic sheet of 12 formula units between the two faces of a film of the insulator. The film was melted and quenched alone by the learned potential PET-MAD, with every mass set to 25 u, and four hydrogens on each face, which extra anions balance (two H₂O in an oxide). Restraints kept it within 21 Å, the anions apart, and each hydrogen on an anion near its face. That potential, with D3's dispersion, laid the sheet on the film and set the stack's height. Then r²SCAN+rVV10 relaxed its atoms for up to about eight steps at Γ, and r²SCAN at one other k-point lined up the sheet and the film's middle by the potentials at their atoms. The insulator's edges are medians over 6 cells of the glass alone, which PET-MAD quenched and r²SCAN relaxed. They are from PBE0 with 1/ε∞ of exact exchange, in one snapshot of PET-MAD's zero-point and 300 K vibrations. The sheet is cut from the 2H crystal, as r²SCAN+rVV10 relaxes that. Its edges are the free sheet's in HSE06, each moved as spin–orbit coupling moves r²SCAN's. The code is our DFT code, but for the crystal, the spin–orbit shifts and the glass's ε∞, which are VASP's.", "check_against_measurements": {"summary": "This method failed its check, against 20 barriers for holes by photoemission on MoS₂ and WS₂ of one or more layers. A change of insulator was 1.31 eV off (root mean square), where 0.5 was allowed and predicting no change gives 1.28. The values were 1.0 eV off, and the worst, one each of TiO₂ and ZnO, 2.5 eV. Three changes of channel on silica were 0.95 eV off, against 0.57. Six conduction edges by internal photoemission were from 0.4 eV too low to 1.4 eV too high. These figures are from before hydrogen was tethered to the anions in the melt. The channel's gap, which the barrier for electrons subtracts, is unchecked, as are the density, the permittivity and the bonds.", "properties": {}}, "caveats": ["The barriers rest on the dipoles of the film's faces, which the potential and the assumed amount of hydrogen set, and the standard errors leave that out. The potential feels no long-range field, and nothing keeps a film unpolarised. So a stack's barriers are for the film's middle, between faces whose own can differ by 2 eV. An insulator that is grown on a sheet may meet it quite differently, and its screening of the sheet's gap isn't included.", "A stack has a gap if r²SCAN gives it over 0.3 eV at its one k-point. The others are averaged in, and the mean is unsound if they are the majority.", "By our own rule, a cell is partly crystallised if its cations' strongest Bragg peak is over half a perfect crystal's. Glassy ones have 0.15 to 0.4 of it, and some lie between.", "The hybrid's gaps of these glasses can miss those of real films by about 2 eV either way. Silica's is 9.9 eV against a measured 8.9 (Afanas'ev and Stesmans, 2000).", "The quick quench leaves defects in some films, such as molecules of water, or silicon with under four anions."], "this_stack": {"electron_barrier_ev": 0.166, "hole_barrier_ev": 2.696, "r2scan_gap_at_one_k_point_ev": 1.381}, "mean_of_all_stacks": {"electron_barrier_ev": -0.024, "hole_barrier_ev": 2.886, "percent_with_a_gap": 100.0}, "partly_crystallised": false, "strongest_bragg_peak_of_the_cations": 0.288, "closest_pair_across_without_hydrogen": {"atoms": "Se–O", "angstrom": 2.97}, "hydrogens_on_no_anion": 0, "quench_ps": 13.8, "structure_from_learned_potential": {"lattice_angstrom": [[11.46, 0.0, 0.0], [-5.73, 9.924, 0.0], [0.0, 0.0, 23.939]], "sites_fractional": [["Mo", 0.1723, 0.6822, 0.0638], ["Se", 0.8378, 0.3474, 0.9959], ["Se", 0.8384, 0.3473, 0.1334], ["Mo", 0.3386, 0.0135, 0.0631], ["Se", 0.0046, 0.6803, 0.9943], ["Se", 0.0051, 0.6812, 0.1319], ["Mo", 0.1715, 0.1795, 0.0628], ["Se", 0.8382, 0.8473, 0.9938], ["Se", 0.8385, 0.8466, 0.1325], ["Mo", 0.3391, 0.514, 0.0632], ["Se", 0.0035, 0.1801, 0.9945], ["Se", 0.0059, 0.1803, 0.1327], ["Mo", 0.5052, 0.8476, 0.0632], ["Se", 0.1708, 0.5159, 0.9958], ["Se", 0.173, 0.5145, 0.1325], ["Mo", 0.5059, 0.3469, 0.0629], ["Se", 0.1718, 0.0132, 0.9936], ["Se", 0.1717, 0.0138, 0.1321], ["Mo", 0.6723, 0.6803, 0.0631], ["Se", 0.3388, 0.3469, 0.9941], ["Se", 0.3382, 0.346, 0.1315], ["Mo", 0.8379, 0.0129, 0.0635], ["Se", 0.5054, 0.6808, 0.9939], ["Se", 0.5056, 0.681, 0.1318], ["Mo", 0.6717, 0.1801, 0.0639], ["Se", 0.3386, 0.8472, 0.9939], ["Se", 0.339, 0.848, 0.1326], ["Mo", 0.8377, 0.5139, 0.0639], ["Se", 0.5061, 0.1798, 0.994], ["Se", 0.5043, 0.1803, 0.1324], ["Mo", 0.0046, 0.8471, 0.063], ["Se", 0.6726, 0.5141, 0.9938], ["Se", 0.6706, 0.5136, 0.1326], ["Mo", 0.0045, 0.3471, 0.0641], ["Se", 0.6723, 0.0141, 0.9941], ["Se", 0.6715, 0.0132, 0.1327], ["Ti", 0.5093, 0.6954, 0.376], ["O", 0.5317, 0.144, 0.4773], ["O", 0.7661, 0.8996, 0.8365], ["Ti", 0.0979, 0.0833, 0.6994], ["O", 0.6582, 0.4854, 0.3458], ["O", 0.8766, 0.4618, 0.3301], ["O", 0.5627, 0.9916, 0.7456], ["O", 0.1235, 0.5273, 0.2663], ["Ti", 0.4248, 0.2876, 0.7746], ["Ti", 0.7663, 0.9674, 0.5311], ["O", 0.2935, 0.8064, 0.735], ["Ti", 0.0045, 0.4636, 0.6359], ["O", 0.3659, 0.6051, 0.7197], ["O", 0.544, 0.2659, 0.7252], ["O", 0.1636, 0.8416, 0.518], ["Ti", 0.1973, 0.9867, 0.788], ["O", 0.8611, 0.3046, 0.8736], ["Ti", 0.8798, 0.4912, 0.4965], ["O", 0.1896, 0.964, 0.7128], ["O", 0.1212, 0.0826, 0.6224], ["O", 0.2374, 0.694, 0.4783], ["Ti", 0.4415, 0.6986, 0.5068], ["Ti", 0.0696, 0.2231, 0.5937], ["Ti", 0.539, 0.6015, 0.7143], ["O", 0.0074, 0.2782, 0.7935], ["O", 0.728, 0.6584, 0.44], ["O", 0.551, 0.3912, 0.5771], ["Ti", 0.9035, 0.2272, 0.7279], ["O", 0.5297, 0.2299, 0.3657], ["Ti", 0.1707, 0.958, 0.5726], ["Ti", 0.5031, 0.234, 0.5395], ["Ti", 0.141, 0.1978, 0.3779], ["Ti", 0.8574, 0.1781, 0.4256], ["O", 0.858, 0.7384, 0.7965], ["O", 0.3375, 0.6712, 0.5723], ["O", 0.6001, 0.3039, 0.834], ["O", 0.6567, 0.7788, 0.7276], ["O", 0.6388, 0.53, 0.676], ["Ti", 0.9031, 0.8493, 0.6189], ["O", 0.2949, 0.894, 0.6104], ["O", 0.4745, 0.7745, 0.82], ["Ti", 0.1712, 0.7998, 0.6826], ["O", 0.2901, 0.5241, 0.4787], ["O", 0.1211, 0.8237, 0.8183], ["O", 0.1616, 0.3716, 0.8857], ["O", 0.9869, 0.9031, 0.5473], ["O", 0.195, 0.2986, 0.4388], ["O", 0.7358, 0.4202, 0.4368], ["O", 0.9504, 0.1216, 0.5439], ["O", 0.793, 0.9378, 0.6169], ["O", 0.2266, 0.3039, 0.5519], ["O", 0.5444, 0.1553, 0.6044], ["Ti", 0.6091, 0.4969, 0.4218], ["Ti", 0.9669, 0.6667, 0.7906], ["Ti", 0.587, 0.56, 0.588], ["Ti", 0.3043, 0.584, 0.6423], ["O", 0.761, 0.1431, 0.6694], ["O", 0.318, 0.2648, 0.8513], ["O", 0.7619, 0.6954, 0.597], ["O", 0.9325, 0.9107, 0.696], ["O", 0.8582, 0.624, 0.5152], ["O", 0.0549, 0.8176, 0.6267], ["Ti", 0.3291, 0.6959, 0.7754], ["O", 0.2687, 0.2111, 0.7386], ["O", 0.0333, 0.5544, 0.5553], ["O", 0.3568, 0.956, 0.4209], ["O", 0.4901, 0.4695, 0.7681], ["O", 0.0217, 0.6763, 0.7194], ["Ti", 0.3261, 0.3848, 0.4915], ["Ti", 0.7015, 0.9619, 0.6769], ["Ti", 0.1608, 0.7878, 0.4301], ["O", 0.4409, 0.8952, 0.5244], ["O", 0.707, 0.0421, 0.4642], ["O", 0.4705, 0.5797, 0.6367], ["Ti", 0.7258, 0.3494, 0.368], ["Ti", 0.7738, 0.3754, 0.8207], ["Ti", 0.0492, 0.5948, 0.3145], ["O", 0.382, 0.0906, 0.8011], ["O", 0.3367, 0.482, 0.2368], ["O", 0.9401, 0.3037, 0.5961], ["O", 0.1892, 0.3099, 0.3197], ["O", 0.9891, 0.4042, 0.7062], ["O", 0.1616, 0.7437, 0.3602], ["Ti", 0.1255, 0.5004, 0.4437], ["O", 0.9564, 0.1201, 0.3888], ["O", 0.3906, 0.6504, 0.3221], ["Ti", 0.512, 0.9757, 0.4596], ["O", 0.7557, 0.2508, 0.768], ["O", 0.4722, 0.5305, 0.4038], ["O", 0.6749, 0.7998, 0.347], ["O", 0.1702, 0.6438, 0.6435], ["O", 0.0093, 0.6953, 0.2677], ["O", 0.8281, 0.9056, 0.4746], ["O", 0.5268, 0.8816, 0.6477], ["Ti", 0.8927, 0.79, 0.479], ["O", 0.1704, 0.4243, 0.63], ["O", 0.6783, 0.0609, 0.5674], ["O", 0.0488, 0.0189, 0.7863], ["O", 0.016, 0.5873, 0.4421], ["O", 0.7621, 0.2106, 0.376], ["O", 0.4907, 0.5527, 0.5233], ["Ti", 0.243, 0.4861, 0.2986], ["Ti", 0.4054, 0.1488, 0.4166], ["O", 0.8078, 0.4065, 0.6435], ["O", 0.7887, 0.4967, 0.7613], ["Ti", 0.636, 0.9296, 0.8068], ["O", 0.0229, 0.1892, 0.6831], ["O", 0.3259, 0.1153, 0.5469], ["Ti", 0.1956, 0.7136, 0.5543], ["O", 0.2465, 0.1182, 0.3881], ["O", 0.4555, 0.3209, 0.4669], ["Ti", 0.7503, 0.2349, 0.5946], ["O", 0.619, 0.0577, 0.8449], ["O", 0.9505, 0.5289, 0.839], ["O", 0.8005, 0.0256, 0.748], ["O", 0.9617, 0.3424, 0.4622], ["O", 0.6079, 0.8026, 0.537], ["O", 0.0254, 0.8335, 0.4301], ["O", 0.4876, 0.7934, 0.4347], ["O", 0.7436, 0.3307, 0.5365], ["Ti", 0.5615, 0.122, 0.785], ["Ti", 0.6975, 0.4174, 0.698], ["Ti", 0.8614, 0.8912, 0.7762], ["O", 0.1873, 0.568, 0.8126], ["Ti", 0.4882, 0.9715, 0.5973], ["O", 0.1462, 0.4998, 0.3722], ["Ti", 0.0511, 0.4098, 0.841], ["H", 0.7529, 0.8493, 0.3706], ["H", 0.412, 0.5656, 0.2243], ["H", 0.7317, 0.5696, 0.3323], ["H", 0.9686, 0.662, 0.2318], ["H", 0.2295, 0.4487, 0.9059], ["H", 0.2569, 0.301, 0.8587], ["H", 0.814, 0.2069, 0.8731], ["H", 0.3674, 0.275, 0.8853]]}, "structure_after_r2scan": {"lattice_angstrom": [[11.46, 0.0, 0.0], [-5.73, 9.924, 0.0], [0.0, 0.0, 23.939]], "sites_fractional": [["Mo", 0.1715, 0.7119, 0.0593], ["Se", 0.8366, 0.3796, 0.9913], ["Se", 0.8374, 0.3776, 0.1295], ["Mo", 0.3372, 0.0442, 0.0588], ["Se", 0.0035, 0.7109, 0.99], ["Se", 0.0053, 0.7126, 0.1284], ["Mo", 0.17, 0.21, 0.0585], ["Se", 0.8371, 0.8777, 0.9897], ["Se", 0.8372, 0.8773, 0.1288], ["Mo", 0.3373, 0.5438, 0.0588], ["Se", 0.002, 0.21, 0.99], ["Se", 0.0045, 0.2109, 0.1288], ["Mo", 0.504, 0.8778, 0.059], ["Se", 0.1693, 0.5453, 0.9902], ["Se", 0.1718, 0.5444, 0.1286], ["Mo", 0.5053, 0.3774, 0.0591], ["Se", 0.1702, 0.0436, 0.989], ["Se", 0.1709, 0.0448, 0.1283], ["Mo", 0.6708, 0.7108, 0.0591], ["Se", 0.3391, 0.3768, 0.9901], ["Se", 0.337, 0.3758, 0.1275], ["Mo", 0.8369, 0.0439, 0.0595], ["Se", 0.5045, 0.7112, 0.9894], ["Se", 0.5035, 0.7104, 0.1282], ["Mo", 0.6707, 0.2109, 0.0596], ["Se", 0.3376, 0.8778, 0.9894], ["Se", 0.3378, 0.8783, 0.1286], ["Mo", 0.8371, 0.545, 0.0602], ["Se", 0.5047, 0.2105, 0.9894], ["Se", 0.5035, 0.2105, 0.1287], ["Mo", 0.004, 0.8783, 0.0591], ["Se", 0.6721, 0.5448, 0.9897], ["Se", 0.6697, 0.5442, 0.1292], ["Mo", 0.0036, 0.3777, 0.0596], ["Se", 0.6712, 0.0447, 0.9898], ["Se", 0.6703, 0.0438, 0.1289], ["Ti", 0.5103, 0.6859, 0.3775], ["O", 0.5292, 0.135, 0.4784], ["O", 0.7694, 0.8919, 0.8369], ["Ti", 0.1005, 0.0748, 0.7005], ["O", 0.6564, 0.4747, 0.3465], ["O", 0.8767, 0.4432, 0.3357], ["O", 0.5676, 0.9823, 0.7476], ["O", 0.1235, 0.5245, 0.2684], ["Ti", 0.4253, 0.2795, 0.7741], ["Ti", 0.7664, 0.9578, 0.5319], ["O", 0.2969, 0.8034, 0.7357], ["Ti", 0.0033, 0.4545, 0.6368], ["O", 0.3686, 0.6005, 0.7199], ["O", 0.5475, 0.262, 0.7251], ["O", 0.1612, 0.8304, 0.5191], ["Ti", 0.1983, 0.9733, 0.7889], ["O", 0.8679, 0.2957, 0.8753], ["Ti", 0.876, 0.4743, 0.4962], ["O", 0.1926, 0.9566, 0.7132], ["O", 0.1227, 0.074, 0.623], ["O", 0.2348, 0.6835, 0.479], ["Ti", 0.4445, 0.6924, 0.5087], ["Ti", 0.0704, 0.2133, 0.5955], ["Ti", 0.5421, 0.5954, 0.715], ["O", 0.0126, 0.273, 0.7947], ["O", 0.7214, 0.646, 0.4418], ["O", 0.5539, 0.384, 0.5793], ["Ti", 0.9064, 0.218, 0.7297], ["O", 0.5191, 0.2214, 0.3686], ["Ti", 0.172, 0.949, 0.5737], ["Ti", 0.5073, 0.2269, 0.542], ["Ti", 0.1366, 0.1972, 0.3803], ["Ti", 0.8488, 0.1681, 0.426], ["O", 0.8604, 0.7286, 0.7969], ["O", 0.339, 0.6657, 0.5739], ["O", 0.6025, 0.2911, 0.8349], ["O", 0.6593, 0.774, 0.7296], ["O", 0.6489, 0.5338, 0.6764], ["Ti", 0.9038, 0.8413, 0.6197], ["O", 0.2932, 0.883, 0.6109], ["O", 0.4745, 0.7628, 0.8211], ["Ti", 0.1718, 0.7906, 0.6833], ["O", 0.2932, 0.5199, 0.4822], ["O", 0.1247, 0.8114, 0.8198], ["O", 0.179, 0.3802, 0.8836], ["O", 0.9875, 0.8945, 0.5485], ["O", 0.1817, 0.3056, 0.4399], ["O", 0.7309, 0.4073, 0.4378], ["O", 0.9488, 0.1093, 0.5467], ["O", 0.7925, 0.928, 0.62], ["O", 0.2251, 0.2917, 0.5511], ["O", 0.5444, 0.1453, 0.6068], ["Ti", 0.6048, 0.4849, 0.4225], ["Ti", 0.9695, 0.6564, 0.7919], ["Ti", 0.5881, 0.5539, 0.5879], ["Ti", 0.3051, 0.5754, 0.6431], ["O", 0.7629, 0.1358, 0.6715], ["O", 0.3298, 0.2676, 0.8515], ["O", 0.7635, 0.6904, 0.5937], ["O", 0.9357, 0.9028, 0.6971], ["O", 0.8559, 0.6088, 0.5154], ["O", 0.0553, 0.8092, 0.628], ["Ti", 0.33, 0.6899, 0.7754], ["O", 0.2712, 0.2065, 0.7374], ["O", 0.0319, 0.5423, 0.5558], ["O", 0.3531, 0.9464, 0.4227], ["O", 0.4941, 0.4638, 0.7675], ["O", 0.0223, 0.6661, 0.7201], ["Ti", 0.324, 0.3761, 0.4913], ["Ti", 0.7012, 0.9532, 0.6792], ["Ti", 0.1522, 0.7696, 0.4312], ["O", 0.4418, 0.8855, 0.5245], ["O", 0.7067, 0.033, 0.468], ["O", 0.4712, 0.5701, 0.6377], ["Ti", 0.719, 0.3362, 0.3687], ["Ti", 0.7768, 0.3641, 0.8225], ["Ti", 0.0418, 0.5851, 0.3147], ["O", 0.3832, 0.0846, 0.8004], ["O", 0.3447, 0.4923, 0.239], ["O", 0.9398, 0.2942, 0.5972], ["O", 0.192, 0.3083, 0.3215], ["O", 0.9893, 0.3947, 0.7069], ["O", 0.1553, 0.734, 0.3602], ["Ti", 0.1265, 0.4849, 0.4454], ["O", 0.9519, 0.1159, 0.3883], ["O", 0.3886, 0.6491, 0.326], ["Ti", 0.5089, 0.9671, 0.4593], ["O", 0.7582, 0.2378, 0.7709], ["O", 0.4665, 0.518, 0.4044], ["O", 0.6739, 0.7848, 0.345], ["O", 0.1692, 0.6335, 0.6445], ["O", 0.9799, 0.6686, 0.2697], ["O", 0.8268, 0.8949, 0.4758], ["O", 0.5258, 0.8729, 0.6493], ["Ti", 0.8878, 0.7752, 0.4817], ["O", 0.1725, 0.4151, 0.6301], ["O", 0.678, 0.0506, 0.5702], ["O", 0.0538, 0.0097, 0.7866], ["O", 0.0147, 0.5742, 0.4432], ["O", 0.7416, 0.1882, 0.378], ["O", 0.49, 0.5424, 0.5239], ["Ti", 0.2454, 0.4847, 0.3001], ["Ti", 0.3986, 0.139, 0.4201], ["O", 0.8082, 0.3988, 0.6447], ["O", 0.7901, 0.4845, 0.7628], ["Ti", 0.6348, 0.9176, 0.8081], ["O", 0.0253, 0.1807, 0.6834], ["O", 0.3284, 0.1051, 0.5487], ["Ti", 0.1931, 0.7021, 0.5546], ["O", 0.2379, 0.1162, 0.3962], ["O", 0.4538, 0.3137, 0.469], ["Ti", 0.7495, 0.2237, 0.5973], ["O", 0.6135, 0.0432, 0.8471], ["O", 0.9514, 0.5193, 0.8409], ["O", 0.806, 0.0192, 0.7491], ["O", 0.9502, 0.332, 0.4627], ["O", 0.6095, 0.7913, 0.5408], ["O", 0.0179, 0.8173, 0.4321], ["O", 0.492, 0.7846, 0.437], ["O", 0.7388, 0.3167, 0.5384], ["Ti", 0.5632, 0.1125, 0.7885], ["Ti", 0.699, 0.414, 0.6988], ["Ti", 0.8637, 0.8819, 0.7772], ["O", 0.1817, 0.5637, 0.8084], ["Ti", 0.4884, 0.9612, 0.5978], ["O", 0.1486, 0.4945, 0.3745], ["Ti", 0.0559, 0.4054, 0.842], ["H", 0.7552, 0.8308, 0.3672], ["H", 0.4184, 0.5782, 0.2273], ["H", 0.7265, 0.5575, 0.3302], ["H", 0.9953, 0.6888, 0.2303], ["H", 0.2455, 0.4592, 0.9034], ["H", 0.2723, 0.3079, 0.8602], ["H", 0.8257, 0.1984, 0.8758], ["H", 0.3818, 0.2757, 0.8846]]}, "definitions": "The barrier for holes is the channel's valence edge less the insulator's, and that for electrons is the insulator's conduction edge less the channel's. By our own rule, the glass's valence edge passes over one filled level for every 20 anions, which in oxides usually puts it 0.2 to 0.7 eV under the highest, and with nitrogen can put it further. Its conduction edge passes over up to as many empty levels that are spread over fewer than ten atoms.", "run_times": ["r²SCAN and HSE06 on the channel in our DFT code, 2 runs (3 to 12 atoms): 10 to 58 s each on 16 vCPUs (AMD EPYC).", "melt, quench and vibrations of the glass with PET-MAD, 6 runs (105 atoms): 1,273 to 3,228 s each on 4 vCPUs (AMD EPYC, Intel Xeon).", "r²SCAN relaxation of the glass in our DFT code, 6 runs (105 atoms): 143 to 1,404 s each on 16 vCPUs (AMD EPYC, Intel Xeon).", "levels of the glass in our DFT code, once with HSE06 and twice with dielectric-dependent PBE0, 6 runs (105 atoms): 282 to 732 s each on 16 vCPUs (AMD EPYC).", "melt and quench of the film with PET-MAD, 16 runs (135 atoms): 877 to 2,241 s each on 4 vCPUs (AMD EPYC, Intel Xeon).", "relaxation of the sheet on the film with PET-MAD and D3, 16 runs (171 atoms): 319 to 635 s each on 4 vCPUs (AMD EPYC, Intel Xeon).", "r²SCAN+rVV10 relaxation of the stack in our DFT code, 16 runs (171 atoms): 70 to 280 s each on 16 vCPUs (AMD EPYC, Intel Xeon)."]}